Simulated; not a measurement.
{"formula": "SrYAgTe2S", "space_group": "Cmcm", "property": "effective masses", "method": {"name": "r²SCAN+rVV10 without spin–orbit coupling or phonons, as the bare bands' conductivity masses, averaged over each edge's carriers at 300 K", "program": "The DFT code and BoltzTraP2 26.3.1", "known_error": "In our tests against HSE06 with spin–orbit coupling, r²SCAN's mean masses were 8% off for the electrons of 12 semiconductors and 13% off for the holes of nine, which were mostly too light."}, "notes": ["A carrier's mass is the harmonic mean over directions.", "The distance to the next band is the least at one k-point, among the states within 0.1 eV of the edge.", "Spin–orbit coupling on its heavy atoms can change the masses markedly.", "Coordinates of k are in the reciprocal axes of the conventional cell.", "The remaining notes are on the crystal's structure and ground state.", "r²SCAN+rVV10 puts Cu's and Ag's filled d levels too high, so such a compound's gap is typically 0.6 to 1.1 eV too narrow, and can close.", "With spin–orbit coupling a gap in r²SCAN+rVV10 is usually too narrow, so it needn't be nearer the real one than the gap without."], "structure": {"cell": {"a": 4.334, "b": 14.421, "c": 10.567}, "sites": [["Ag", "4c", 0, 0.4815, 0.25], ["Sr", "4c", 0, 0.7283, 0.25], ["Y", "4a", 0, 0, 0], ["Te", "8f", 0, 0.353, 0.0559], ["S", "4c", 0, 0.0768, 0.25]], "relaxed_in": "r²SCAN+rVV10", "starting_structure": "a calculated one from the Open Quantum Materials Database"}, "values": {"electron_mass_mₑ": 0.53, "electron_masses_by_direction_mₑ": {"along a": 0.34, "along b": 0.63, "along c": 0.93}, "electron_density_of_states_mass_mₑ": 0.56, "effective_density_of_conduction_states_at_300_K_per_cm3": 1.1e+19, "conduction_bottom_at": "zone-boundary point k = (0, 1, 0)", "distance_to_the_next_conduction_band_eV": 0.33, "hole_mass_mₑ": 0.58, "hole_masses_by_direction_mₑ": {"along a": 0.35, "along b": 0.55, "along c": 1.8}, "hole_density_of_states_mass_mₑ": 0.82, "effective_density_of_valence_states_at_300_K_per_cm3": 1.8e+19, "valence_top_at": "Γ", "distance_to_the_next_valence_band_eV": 0.01}, "ground_state": {"method": "r²SCAN+rVV10", "program": "dft", "energy_above_hull_meV_per_atom": 55, "magnetic_order": "none"}, "run_times": {"this_property": ["r²SCAN+rVV10 single point with band energies, 6 runs (12 atoms, 48 k-points): from 10 s (bands at 42 k-points) to 22 s (bands at 320 k-points) on 16 vCPUs (AMD EPYC), summing to 94 s.", "BoltzTraP2, band interpolation and Boltzmann transport (12 atoms, 6 bands, 593 irreducible k-points): 15 s on 4 vCPUs (AMD EPYC).", "Together these used 26 vCPU-minutes."]}}